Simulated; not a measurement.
{"title": "A matched pair for the selective deposition of Mo: Mo(NMe₂)₄, with SiMe₃(NMe₂) as the inhibitor, on TiN(100) and on SiO₂", "precursor": "Mo(NMe₂)₄ [tetrakis(dimethylamido)molybdenum]", "inhibitor": "SiMe₃(NMe₂) [(dimethylamino)trimethylsilane]", "co-reactant": "H₂ [hydrogen]", "series": ["Selective deposition: each precursor, after SiMe₃(NMe₂) [(dimethylamino)trimethylsilane], on two surfaces. The first is bare TiN(100), and the second is amorphous SiO₂ with 4.1 OH per nm²", "Selective deposition: Mo(NMe₂)₄ [tetrakis(dimethylamido)molybdenum], after each inhibitor, on two surfaces. The first is bare TiN(100), and the second is amorphous SiO₂ with 4.1 OH per nm²"], "method": "Plane-wave PAW DFT, on periodic slabs. Learned potentials quenched any glass and proposed the poses and paths, and r²SCAN+rVV10 refined the lowest, so it gives the structures, bond lengths and charges. The other functionals' energies are single points on those structures, with hybrids only where the slab has a gap. A lower pose or path may exist, and only a few sorts of first reaction were searched. On a layer those were up to three sorts at what is left of the surface, and one attack on the inhibitor.", "known_errors": "Such calculations failed our test of whether they predict a measured selectivity. A kinetic rule, which we fixed beforehand, turned their energies into a call of growth on one surface, on the other, or with no selectivity. It was right for 22 of 50 published cases (44%), where always saying “no selectivity” is right for 25. Of the 25 selective cases it got 6 and had 3 backwards, and it called 9 of the other 25 selective. Where all the functionals agreed it was right for 19 of 38. On 24 further cases it got 11, as does that same guess. This tests the slabs, the energies and that rule together, and says nothing of any one energy's accuracy. The simpler comparisons of rates that are given here weren't tested themselves, and neither they nor the methods' agreement should be read as a forecast of whether or where a film grows. Each surface is one small, ideal patch, which is taken to stay as it is. A rate is that of the most reactive site that was found, however scarce, so a face with few such sites can seem as reactive as one with many. Steps, grain boundaries, dirt, later reactions, the precursor's decomposition in the gas and the growth of nuclei are left out, so a ratio of first steps' rates isn't a film's selectivity. This method's transition states missed our check against measurements: r²SCAN+rVV10 put 18 of 19, mostly of small molecules on silicon and metals, lower against the gas than experiments do, and was off by 0.38 eV on average (76% of their mean size, or 3.7 decades in a rate at 250 °C), and rev-vdW-DF2 by 0.30 eV (59%). A second check judged r²SCAN+rVV10's mean errors by pass marks that we fixed beforehand. Its measurements are mostly of small molecules, and its desorptions mostly of weakly bound ones, near 200 K. The 55 free-energy barriers to desorption from metals were 22% off, mostly too high, which passes, but is no better than guessing one value for all (rev-vdW-DF2 was 30% off, mostly too low, and misses). Without Au and Ag r²SCAN+rVV10's error is 32%, which would miss. The 31 on bare oxides and graphite were 18% off, which passes (rev-vdW-DF2 was 29% off, and misses). The 20 prefactors of desorption were 1.5 decades off, mostly too high, which only just passes, but is no better than guessing one value for all. The 16 free-energy barriers to a first reaction on metals were 26% off, mostly too low, which misses (rev-vdW-DF2 was 26% off, mostly too low, and misses). The 14 free-energy barriers to a layer's decomposition on metals were 51% off, mostly too high, which misses, and is no better than guessing one value for all (rev-vdW-DF2 was 50% off, and misses). The worst was four times too high, in a perfect layer that left its fragments no free site, and 3 more layers gave no value. The 10 chances that a precursor reacts at a collision were 4.2 decades off, too high in 8, which misses, and is no better than guessing one value for all (rev-vdW-DF2 was 4.0 decades off, too high in 8, and misses). About half of those references are our estimates from the dose that saturates a face, whereas the calculation is for its best site. The 12 chances that H₂ or CH₄ reacts at a collision with a metal were 1.6 decades off, too high in 12, which passes (rev-vdW-DF2 was 1.0 decades off, too high in 10, and passes). The 43 full layers' densities were 27% off, which misses. On metals the outcome was right for 42 of 43 molecules that react on heating, and 18 of 27 that leave whole, which misses. Another 5 of its slowest cases hadn't ended. No rate was checked for a precursor of Mo, Ru or Hf, on a native oxide, or for any precursor on a layer. The SiO₂ slab isn't in its lowest form. The values here count from the slab as it was prepared, unless they say otherwise.", "definitions": "Energies are electronic ones, in eV, with no zero-point term. A binding energy, a top and a reaction energy count from the surface and the molecule apart, and are negative where they lie lower. A reaction's top is its highest saddle, or what stands in for one, and its products may lie higher still. Its barrier is that top above the whole molecule's bound state, as it's given. No barrier was searched between that state and the gas or a path's start, so the desorption barrier is taken as the binding's size. A reaction's values are those of the site where its path was followed, and its product may lie lower at another. A table of the fastest reaction's rates takes each method's own fastest at each temperature. But on a layer each reaction's way in from the gas was followed too, and gives the top where it's the harder step. A layer's loss counts from the intact layer, with any co-reactant apart. It's that of one of the better-held molecules, so a weaker one may go sooner, and the last ones later. A method that has no value for it is given r²SCAN+rVV10's in the fates. Those and the uptakes are a freshly dosed layer's, before any co-reactant. A star marks what is bound to the surface, and ·H a molecule or ligand that has taken up a hydrogen.", "rates": {"about": "Rates are by transition-state theory, from each named method's energies on r²SCAN+rVV10's structures, with a value for each temperature. The spread is the range of the methods' logarithms. rev-vdW-DF2 and optB88-vdW are close kin, so their agreement shows little. Gases are ideal, with their translation, rigid rotation, symmetry number and spin. Calculated vibrations are r²SCAN+rVV10's harmonic ones, of the whole molecule and of the surface's light atoms that it engages. A small imaginary one counts as real, and any under 50 cm⁻¹ is raised to that. Estimated vibrations come from a rule of ours, which turns a gas's rigid motions into soft vibrations and is fitted to calculated ones, so their prefactors are only typical ones. On 919 calculated states, most of them outside that fit, it misses the free energy's thermal part by 12% on average (about 13-fold in a rate at 280 °C), and by far more with bulky ligands, so it's shifted to match a like calculated state where there is one. For a bulky precursor that is bonded or reacting on an insulator's layer, that shift instead comes from fits of ours to how tightly its structure is held, made on about 4,000 calculated states. With each face left out in turn, they miss those states' thermal part by 5% on average (about threefold in a rate at 250 °C). They're less sure in the most crowded states, and at a top that is no saddle. Every site is taken to cover 0.2 nm², to match the calculated one, to ignore its neighbours and to trap each molecule that strikes it while it's empty. Desorption follows from that by detailed balance. “At once” marks a constant over kT/h, about 10¹³ s⁻¹, where this theory fails and no spread is given. A reaction's rate is how fast an unreacted site is converted for good, if that were its only reaction. A product can fall back until its by-product leaves, or until a further step uses it up, which is assumed to take a second. Only the time that a site spends unreacted is counted, so a rate can exceed that step's. A reaction with no barrier, whose product lies below the bound molecule, is taken straight from the gas, with no wait as that molecule, so its rate is an upper limit. A layer's group that leaves as a molecule counts as lost only once it's in the gas. An H atom that splits off an arriving molecule on a metal is assumed not to return. The rate includes the wait for a molecule, so it can't exceed the collisions, and methods that all reach that limit may still differ on the barrier. Tunnelling, other conformers and a weakly bound molecule's free gliding are left out, so the spread isn't the whole error. These are single steps on an ideal face, and not rates of growth.", "celsius": [150, 250, 350], "pressures_Pa": {"precursor": 10, "inhibitor": 100, "co-reactant": 100}}, "surfaces": {"TiN(100)": {"is": "bare TiN(100)", "work_function_eV": {"r²SCAN+rVV10": 2.79}}, "SiO₂": {"is": "amorphous SiO₂ with 4.1 OH per nm²", "note": "This is one patch of 1.5 nm² of one glass, whose sites differ from each other and from other patches'. It has strained small rings, and hollows about 5 Å deep.", "slab's_band_edges_from_the_vacuum_eV": {"r²SCAN+rVV10": {"highest_filled": -8.15, "lowest_empty": -1.93}, "HSE06-D3(BJ)": {"highest_filled": -9.09, "lowest_empty": -1.75}}}}, "precursor_on_the_clean_surfaces": {"TiN(100)": {"cell": "1.16 nm², 104 atoms before the gas, 3×3 k-points and 510 eV", "doubts": ["Some of these results are doubtful; see the notes after them."], "whole_molecule": {"held_by": "1 bond between its Mo and the face's N and 3 bonds between its N and the face's Ti", "shortest_distances_Å": {"its Mo to the face's N": 2.13, "its N to the face's Ti": 2.14}, "its_most_stretched_bond": "Mo–N, by 17%", "bader_charge_of_the_bound_molecule_e": -0.8, "binding_energy_eV": {"r²SCAN+rVV10": -3.27, "rev-vdW-DF2": -2.51, "optB88-vdW": -2.83, "spread": "0.76 eV (23%)"}, "vibrations": "calculated", "desorption": {"log10_prefactor_per_second_at_250_C": 22.4, "log10_rate_constant_per_second": {"r²SCAN+rVV10": [-15.4, -8.1, -3.3], "rev-vdW-DF2": [-6.3, -0.8, 2.9], "optB88-vdW": [-10.1, -3.9, 0.3], "spread": [9.1, 7.3, 6.2]}}}, "fastest_reaction_by_r²SCAN+rVV10_at_250_C": {"equation": "Mo(NMe₂)₄ → C₈H₂₃MoN₄* + H*, by C–H scission, on the face's metal atoms", "doubts": ["Some of these results are doubtful; see the notes after them."], "sort": "scission of one of its C–H bonds on the face's metal atoms", "lengths_at_its_top_Å": {"C–H, parting": 1.37}, "bader_charge_of_the_gas's_atoms_at_its_end_e": -1.11, "reaction_energy_eV": {"r²SCAN+rVV10": -3.65, "rev-vdW-DF2": -3.09, "optB88-vdW": -3.36, "spread": "0.56 eV (15%)"}, "vibrations": "calculated", "log10_prefactor_per_second_at_250_C": 11.7, "notes_on_the_results": {"doubts": ["By r²SCAN+rVV10 at 250 °C its H could return within a second, so its rate holds only if that H is carried off.", "On its path the molecule comes near its periodic image, so the values include that contact."]}}, "other_reactions": [{"equation": "Mo(NMe₂)₄ → Mo(NMe₂)₃* + NMe₂*", "doubts": ["Some of these results are doubtful; see the notes after them."], "r²SCAN+rVV10": {"reaction_energy_eV": -3.15}, "notes_on_the_results": {"doubts": ["At 250 °C its product mostly falls back.", "One of its bonds parts where no saddle was located, so its saddle is that of another stage.", "On its path the molecule comes near its periodic image, so the values include that contact."]}}], "notes_on_the_results": {"doubts": ["The bound molecule comes within 2.9 Å of its periodic image, so its energy includes that contact."]}}, "SiO₂": {"cell": "1.45 nm², 101 atoms before the gas, 1×1 k-points and 540 eV", "whole_molecule": {"held_by": "2 hydrogen bonds between its N and the face's H", "shortest_distances_Å": {"its N to the face's H": 1.6}, "bader_charge_of_the_bound_molecule_e": 0.19, "binding_energy_eV": {"r²SCAN+rVV10": -1.38, "rev-vdW-DF2": -1.27, "optB88-vdW": -1.58, "HSE06-D3(BJ)": -1.42, "ωB97M-V": -1.3, "spread": "0.31 eV (22%)"}, "vibrations": "calculated", "desorption": {"log10_prefactor_per_second_at_250_C": 19.6, "log10_rate_constant_per_second": {"r²SCAN+rVV10": [4.1, 7.1, 9.1], "rev-vdW-DF2": [5.4, 8.1, 10.0], "optB88-vdW": [1.8, 5.2, 7.5], "HSE06-D3(BJ)": [3.7, 6.7, 8.8], "ωB97M-V": [5.1, 7.9, 9.8], "spread": [3.6, 2.9, 2.5]}}}, "fastest_reaction_by_r²SCAN+rVV10_at_250_C": {"equation": "O–H* + Mo(NMe₂)₄ → O–Mo(NMe₂)₃* + HNMe₂", "doubts": ["Some of these results are doubtful; see the notes after them."], "sort": "exchange of its NMe₂ with the face's O–H", "reaction_energy_with_the_by_product_in_the_gas_eV": {"r²SCAN+rVV10": -1.19, "rev-vdW-DF2": -1.06, "optB88-vdW": -1.35, "HSE06-D3(BJ)": -1.28, "ωB97M-V": -1.29, "spread": "0.29 eV (24%)"}, "desorption_barrier_of_the_by_product_eV": {"r²SCAN+rVV10": 0.58, "rev-vdW-DF2": 0.45, "optB88-vdW": 0.6, "HSE06-D3(BJ)": 0.39, "ωB97M-V": 0.6, "spread": "0.21 eV (36%)"}, "vibrations": "calculated", "notes_on_the_results": {"doubts": ["No barrier was found on the path to its product, so its rate is an upper limit."]}}}}, "inhibitor_on_the_clean_surfaces": {"TiN(100)": {"cell": "1.16 nm², 104 atoms before the gas, 3×3 k-points and 510 eV", "whole_molecule": {"held_by": "1 bond between its N and the face's Ti", "shortest_distances_Å": {"its N to the face's Ti": 2.53}, "its_most_stretched_bond": "Si–N, by 3%", "bader_charge_of_the_bound_molecule_e": -0.07, "binding_energy_eV": {"r²SCAN+rVV10": -1.21, "rev-vdW-DF2": -0.98, "optB88-vdW": -1.16, "spread": "0.23 eV (19%)"}, "vibrations": "calculated", "desorption": {"log10_prefactor_per_second_at_250_C": 19.3, "log10_rate_constant_per_second": {"r²SCAN+rVV10": [6.1, 8.7, 10.4], "rev-vdW-DF2": [8.9, 10.9, 12.2], "optB88-vdW": [6.8, 9.2, 10.8], "spread": [2.8, 2.2, 1.8]}}}, "fastest_reaction_by_r²SCAN+rVV10_at_250_C": {"equation": "SiMe₃(NMe₂) → C₅H₁₄NSi* + H*, by C–H scission, on the face's metal atoms", "doubts": ["Some of these results are doubtful; see the notes after them."], "sort": "scission of one of its C–H bonds on the face's metal atoms", "lengths_at_its_top_Å": {"C–H, parting": 1.67}, "bader_charge_of_the_gas's_atoms_at_its_end_e": -1.1, "vibrations": "calculated", "log10_prefactor_per_second_at_250_C": 12.3, "notes_on_the_results": {"doubts": ["By r²SCAN+rVV10 at 250 °C its H could return within a second, so its rate holds only if that H is carried off."]}}, "other_reactions": [{"equation": "SiMe₃(NMe₂) → C₅H₁₄NSi* + H*, by C–H scission, with the H going to the face's N", "notes_on_the_results": {"doubts": ["At 250 °C its product mostly falls back."]}}, {"equation": "SiMe₃(NMe₂) → SiMe₃* + NMe₂*", "notes_on_the_results": {"doubts": ["At 250 °C its product mostly falls back."]}}]}, "SiO₂": {"cell": "1.45 nm², 101 atoms before the gas, 1×1 k-points and 540 eV", "whole_molecule": {"held_by": "1 hydrogen bond between its N and the face's H", "shortest_distances_Å": {"its N to the face's H": 1.61}, "its_most_stretched_bond": "Si–N, by 3%", "bader_charge_of_the_bound_molecule_e": 0.12, "binding_energy_eV": {"r²SCAN+rVV10": -1.08, "rev-vdW-DF2": -1.06, "optB88-vdW": -1.3, "HSE06-D3(BJ)": -1.18, "ωB97M-V": -1.06, "spread": "0.24 eV (22%)"}, "vibrations": "calculated", "desorption": {"log10_prefactor_per_second_at_250_C": 18.4, "log10_rate_constant_per_second": {"r²SCAN+rVV10": [6.5, 8.8, 10.3], "rev-vdW-DF2": [6.8, 9.0, 10.5], "optB88-vdW": [4.0, 6.7, 8.6], "HSE06-D3(BJ)": [5.4, 7.9, 9.6], "ωB97M-V": [6.9, 9.1, 10.6], "spread": [2.9, 2.4, 2.0]}}}, "fastest_reaction_by_r²SCAN+rVV10_at_250_C": {"equation": "O–H* + SiMe₃(NMe₂) → O–SiMe₃* + HNMe₂", "doubts": ["Some of these results are doubtful; see the notes after them."], "sort": "exchange of its NMe₂ with the face's O–H", "lengths_at_its_top_Å": {"O–H, parting": 2.16, "H–N, forming": 1.02, "Si–O, forming": 1.93}, "reaction_energy_with_the_by_product_in_the_gas_eV": {"r²SCAN+rVV10": -0.99, "rev-vdW-DF2": -0.92, "optB88-vdW": -1.02, "HSE06-D3(BJ)": -1.01, "ωB97M-V": -1.0, "spread": "0.10 eV (10%)"}, "desorption_barrier_of_the_by_product_eV": {"r²SCAN+rVV10": 0.51, "rev-vdW-DF2": 0.47, "optB88-vdW": 0.66, "HSE06-D3(BJ)": 0.54, "ωB97M-V": 0.54, "spread": "0.19 eV (37%)"}, "vibrations": "calculated", "log10_prefactor_per_second_at_250_C": 12.1, "notes_on_the_results": {"doubts": ["An approximate top stands in for its transition state, so its rate is rough.", "Its top is a saddle that a separate search of ours found, and wasn't converged again here."]}}}}, "inhibitor_layers": {"TiN(100)": {"form": "a layer of SiC₅H₁₄N from SiMe₃(NMe₂), held by C–Ti and N–Ti bonds (SiMe₃(NMe₂) → SiC₅H₁₄N* + ½ H₂)", "doubts": ["Some of these results are doubtful; see the notes after them."], "molecules_in_the_cell": 4, "molecules_per_nm2": 2.2, "height_Å": 5.5, "bonds_to_the_face": {"C–Ti": {"for_each_molecule": 1.0, "mean_Å": 2.22}, "N–Ti": {"for_each_molecule": 1.0, "mean_Å": 2.41}}, "share_of_the_face_hidden_from_above": 0.92, "widest_opening_from_above_Å": 1.5, "widest_opening_with_one_missing_Å": 5.3, "energy_of_adding_the_first_eV": {"r²SCAN+rVV10": -0.99, "rev-vdW-DF2": -0.67, "optB88-vdW": -0.88, "spread": "0.32 eV (32%)"}, "notes_on_the_results": {"doubts": ["By r²SCAN+rVV10 this form wouldn't be taken up in 100 s at 100 Pa and then stay for a second, between 100 and 300 °C, so the layer may not form.", "The program warned of the cell with 1 molecule (density in vacuum).", "The program warned of the cell with 2 molecules (density in vacuum).", "The program warned of the cell with 3 molecules (density in vacuum).", "The program warned of the cell with 4 molecules (density in vacuum).", "The program warned of the cell with 5 molecules (density in vacuum).", "The program warned of the layer with a hole (density in vacuum)."]}}, "SiO₂": {"form": "a layer of SiC₃H₉ from SiMe₃(NMe₂), held by Si–O bonds, in place of some of the face's H (SiMe₃(NMe₂) + H* → SiC₃H₉* + C₂H₇N)", "molecules_in_the_cell": 4, "molecules_per_nm2": 2.8, "height_Å": 3.1, "bonds_to_the_face": {"Si–O": {"for_each_molecule": 1.0, "mean_Å": 1.67}}, "share_of_the_face_hidden_from_above": 0.79, "widest_opening_from_above_Å": 3.2, "widest_opening_with_one_missing_Å": 5.1, "face's_protons_left_in_the_cell": {"O–H": 2}, "energy_of_adding_the_first_eV": {"r²SCAN+rVV10": -1.06, "rev-vdW-DF2": -0.97, "optB88-vdW": -1.11, "HSE06-D3(BJ)": -1.12, "ωB97M-V": -1.06, "spread": "0.15 eV (14%)"}, "loss_by_heat": {"equation": "C₃H₉OSi* + H* → C₃H₁₀OSi", "doubts": ["Some of these results are doubtful; see the notes after them."], "reaction_energy_with_the_by_product_in_the_gas_eV": {"r²SCAN+rVV10": 2.16, "rev-vdW-DF2": 1.95, "optB88-vdW": 2.21, "HSE06-D3(BJ)": 2.31, "ωB97M-V": 2.17, "spread": "0.36 eV (17%)"}, "vibrations": "calculated and estimated", "log10_rate_per_molecule_per_second": {"r²SCAN+rVV10": [-5.6, -1.4, 1.1], "rev-vdW-DF2": [-3.7, -0.4, 1.9], "optB88-vdW": [-6.0, -1.5, 1.2], "HSE06-D3(BJ)": [-7.2, -2.5, 0.2], "ωB97M-V": [-5.7, -1.7, 0.8], "spread": [3.5, 2.1, 1.7]}, "notes_on_the_results": {"doubts": ["Its top has no imaginary vibration among the atoms that were moved, so it's very flat, or needs more of the face to move.", "A path with a saddle 0.28 eV lower was passed over, for its poorer product or its other stages.", "The step C₃H₉OSi* + H* → C₃H₁₀OSi uses up a cell's 2 remaining acidic H, so by itself it can take at most 2 of its 4 molecules, and only thins the layer.", "The layer is crowded, in that its weakest molecule gains 0.4 eV less than a lone one in r²SCAN+rVV10. Any one molecule's loss can relieve that, so a fast loss may only thin the layer."]}}, "loss_by_H₂": {"equation": "C₃H₉Si* + H₂ → C₃H₁₀Si + H*", "doubts": ["Some of these results are doubtful; see the notes after them."], "reaction_energy_with_the_by_product_in_the_gas_eV": {"rev-vdW-DF2": 1.13, "optB88-vdW": 1.4, "HSE06-D3(BJ)": 1.21, "ωB97M-V": 1.29}, "vibrations": "calculated", "log10_rate_per_molecule_per_second": {"rev-vdW-DF2": [-24.9, -19.4, -15.7], "optB88-vdW": [-25.6, -20.0, -16.1], "HSE06-D3(BJ)": [-25.7, -16.2], "ωB97M-V": [-27.4, -21.4, -17.4]}, "notes_on_the_results": {"doubts": ["The layer is crowded, in that its weakest molecule gains 0.4 eV less than a lone one in r²SCAN+rVV10. Any one molecule's loss can relieve that, so a fast loss may only thin the layer."]}}}}, "precursor_on_a_full_layer": {"TiN(100)": "It wasn't calculated, since this layer isn't shown to stay at any of these temperatures, by any of the methods.", "SiO₂": {"note": "These take the layer as given, though r²SCAN+rVV10 doesn't show it to stay at 350 °C.", "cell": "1.45 nm², with 149 atoms in the slab and its layer, 1×1 k-points and a cutoff of 540 eV", "doubts": ["Some of these results are doubtful; see the notes after them."], "whole_molecule": {"held_by": "no bond or hydrogen bond, going by distances", "shortest_distances_Å": {"its H to an inhibitor's H": 2.13}, "height_of_its_Mo_above_the_undisturbed_layer's_highest_heavy_atom_Å": 2.2, "bader_charge_of_the_bound_molecule_e": 0.01, "binding_energy_eV": {"r²SCAN+rVV10": -0.5, "rev-vdW-DF2": -0.42, "optB88-vdW": -0.77, "HSE06-D3(BJ)": -0.58, "ωB97M-V": -0.63, "spread": "0.35 eV (70%)"}, "vibrations": "estimated", "desorption": {"log10_rate_constant_per_second": {"r²SCAN+rVV10": ["at once", "at once", "at once"], "rev-vdW-DF2": ["at once", "at once", "at once"], "optB88-vdW": [10.8, 12.3, "at once"], "HSE06-D3(BJ)": ["at once", "at once", "at once"], "ωB97M-V": [12.5, "at once", "at once"]}}}, "other_reactions": [{"equation": "O–[C₃H₉Si]* + Mo(NMe₂)₄ → O–Mo(NMe₂)₃* + [C₃H₉Si]NMe₂, where the inhibitor's group is in square brackets", "r²SCAN+rVV10": {"reaction_energy_with_the_by_product_in_the_gas_eV": 0.1}}], "notes_on_the_results": {"doubts": ["D3's coefficients for Mo switch near these structures, by a step of about 0.12 eV for each such atom, so HSE06-D3(BJ)'s values are less sure."]}}}, "precursor_on_a_layer_with_one_molecule_missing": {"TiN(100)": "It wasn't calculated, since this layer isn't shown to stay at any of these temperatures, by any of the methods.", "SiO₂": {"note": "These take the layer as given, though r²SCAN+rVV10 doesn't show it to stay at 350 °C.", "cell": "1.45 nm², with 137 atoms in the slab and its layer, 1×1 k-points and a cutoff of 540 eV", "doubts": ["Some of these results are doubtful; see the notes after them."], "whole_molecule": {"held_by": "no bond or hydrogen bond, going by distances", "shortest_distances_Å": {"its H to the face's Si": 3.06}, "height_of_its_Mo_above_the_undisturbed_layer's_highest_heavy_atom_Å": 1.2, "bader_charge_of_the_bound_molecule_e": 0.02, "binding_energy_eV": {"r²SCAN+rVV10": -0.7, "rev-vdW-DF2": -0.55, "optB88-vdW": -0.95, "HSE06-D3(BJ)": -0.76, "spread": "0.40 eV (57%)"}, "vibrations": "estimated", "desorption": {"log10_prefactor_per_second_at_250_C": 18.6, "log10_rate_constant_per_second": {"r²SCAN+rVV10": [11.6, 13.0, "at once"], "rev-vdW-DF2": ["at once", "at once", "at once"], "optB88-vdW": [8.6, 10.5, 11.8], "HSE06-D3(BJ)": [10.9, 12.4, "at once"]}}}, "notes_on_the_results": {"doubts": ["D3's coefficients for Mo switch near these structures, by a step of about 0.11 eV for each such atom, so HSE06-D3(BJ)'s values are less sure."]}}}, "comparison": {"about": "These are calculated steps on ideal slabs, and no forecast of whether or where a film grows, even where the methods agree. A rule that we built on such steps called 22 of 50 published cases of selective deposition rightly (44%), where always saying “no selectivity” gets 25. What follows comes from the same states as the rates above. The precursor's uptake is how often an empty site gains it for at least a second. Where the bound molecule stays that long, every collision is assumed to count, less any that a calculated saddle before that state turns back. Otherwise it's the collisions times the chance of its likeliest reaction that leaves its central atom there. It has a range where a product can fall back or carry that atom off, or where the whole molecule, if it ignored its neighbours, would fill most sites but leaves within a second, as the further step that uses that state up takes a second or no time. Where r²SCAN+rVV10 has a by-product leave within that second, its calculated exit is the further step, and gives no range. By our own criterion the inhibitor stays where a lone molecule takes the layer's form within 100 s at 100 Pa, and then can't return to the gas within a second. A form that loses an H to a metal, or an acidic one to a bare metallic nitride's N or a metal's adsorbed O (whose hop to the metal is assumed), stays instead unless it's over 0.2 eV uphill in free energy, with that H adsorbed or gone as H₂ at 0.1 Pa, and always where we lack the H's energy. The layer is then taken to be complete, unless heat removes one of its molecules, or takes one over the top of a scission on a metal (other than a β hydrogen's), within a second, which may only thin it, and the precursor then has no rate. Nor has it where a form that wouldn't last crosses such a top, or loses one of two fragments other than H, sooner than it returns to the gas. Otherwise, where no form stays the surface is taken to be clean, though a few molecules may still break there, and where only another form does, whose layer wasn't calculated, the precursor has no rate. A layer is full by our own cut-off on what a further molecule gains, and a missing molecule's site is as it was before the inhibitor came. Further bonds, cross-links and reactions of a molecule's leftover ligands are left out, and only a few sorts of loss were searched. A form that has given off a by-product is assumed not to return, though on a hydroxylated oxide it might, by taking a neighbouring OH's proton.", "the_inhibitor's_fate": {"TiN(100)": {"r²SCAN+rVV10": ["reacts too slowly to stay", "reacts too slowly to stay", "reacts too slowly to stay"], "rev-vdW-DF2": ["reacts too slowly to stay", "reacts too slowly to stay", "reacts too slowly to stay"], "optB88-vdW": ["reacts too slowly to stay", "reacts too slowly to stay", "reacts too slowly to stay"]}, "SiO₂": {"r²SCAN+rVV10": ["stays", "stays", "is thinned by heat"], "rev-vdW-DF2": ["stays", "stays", "is thinned by heat"], "optB88-vdW": ["stays", "stays", "is thinned by heat"], "HSE06-D3(BJ)": ["stays", "stays", "is thinned by heat"], "ωB97M-V": ["stays", "stays", "is thinned by heat"]}}, "log10_of_the_precursor's_uptake_on_TiN(100)_over_that_on_SiO₂": {"without the inhibitor": {"r²SCAN+rVV10": [0.0, 0.0, 0.0], "rev-vdW-DF2": [0.0, 0.0, 0.0], "optB88-vdW": [0.0, 0.0, 0.0], "spread": [0.0, 0.0, 0.0]}}, "at_250_C": {"the inhibitor": "By r²SCAN+rVV10, on TiN(100) the inhibitor reacts too slowly to stay, and on SiO₂ it stays. On TiN(100) the inhibitor would react in about 10^4.5 s, so a longer dose or a slightly lower barrier would leave some of it. On SiO₂ the inhibitor's own barrier is rough, as its top is no saddle. On SiO₂ heat removes a better-held molecule of the layer in very roughly 10^1 s (C₃H₉OSi* + H* → C₃H₁₀OSi, +2.2 eV), but that uses up the acidic H, and so only thins it. What that leaves can differ from the calculated gap. On SiO₂ one more molecule would still lower the free energy, by about 0.5 eV. On SiO₂ our full layer is denser than most measured trimethylsilyl layers on silica, so a real one may block far less.", "without the inhibitor": "By r²SCAN+rVV10, on TiN(100) the precursor binds by 3.3 eV and stays, and is assumed to be taken up at every collision, which is an upper limit, as any barrier on its way in is left out. On SiO₂ the precursor is taken up by reacting (O–H* + Mo(NMe₂)₄ → O–Mo(NMe₂)₃* + HNMe₂), at about 10^4 s⁻¹. On SiO₂ DFT didn't search for a barrier on the way to that path's start, so the rate may be too high. Its calculated uptake is within tenfold on the two by all 3 methods. It's over 1 s⁻¹ on both by all 3 methods."}}}